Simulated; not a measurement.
{"formula": "Ce2SiS5", "space_group": "P2_1/c", "property": "a calculation that gave no result", "of": {"calculation": "an absorption spectrum", "settings": {"gap": "HSE06", "wavelength": 589, "thickness": 500}}, "method": {"name": "an absorption spectrum, for the crystal as relaxed in r²SCAN", "program": "dft"}, "notes": ["The remaining notes are on the crystal's structure and ground state.", "r²SCAN leaves the 4f electron of trivalent Ce at the Fermi level, which can make an insulator a metal. A partly filled 4f shell has several states in r²SCAN, and a calculation can end in one that is up to 0.1 eV per atom above the lowest.", "Beside the open 4f shell of trivalent Ce, Eu or Yb, the gap in r²SCAN usually opens at the 4f levels, and was 4 to 8 times too narrow in our tests on five oxides.", "r²SCAN can choose the wrong magnetic order, or give one to a crystal that really has none."], "caution": "The crystal's structure or ground state is in some doubt; see the notes after the results.", "structure": {"cell": {"a": 7.574, "b": 12.602, "c": 7.874, "beta": 101.55}, "sites": [["Ce", "4e", 0.1657, 0.166, 0.1331], ["Ce", "4e", 0.2389, 0.5942, 0.0449], ["Si", "4e", 0.3295, 0.6166, 0.5966], ["S", "4e", 0.128, 0.7026, 0.6961], ["S", "4e", 0.1372, 0.1204, 0.497], ["S", "4e", 0.1745, 0.5304, 0.3871], ["S", "4e", 0.4205, 0.4979, 0.7816], ["S", "4e", 0.474, 0.2264, 0.9464]], "relaxed_in": "r²SCAN", "starting_structure": "a measured one from the Crystallography Open Database"}, "ground_state": {"method": "r²SCAN", "program": "dft", "energy_above_hull_meV_per_atom": 0, "magnetic_order": "ferrimagnetic", "kind_of_order_is_decided_in_this_method": false}, "notes_on_the_results": {"notes": ["The electrons settled in another state when the spectrum was calculated.", "The remaining notes are on the crystal's structure and ground state.", "Learned potentials relaxed some other structures of this formula and put them higher, and DFT didn't calculate them, so one may still be lower.", "The magnetic order is undecided, since the lowest states are too close to rank with confidence."]}, "run_times": {"this_calculation": ["r²SCAN single point with independent-particle optics, with its SCF unconverged, 4 runs (32 atoms, 72 k-points, spin-polarised): from 31 min (1 k-point for the optics, 142 empty bands) to 54 min (232 empty bands) on 16 vCPUs (AMD EPYC), summing to 2.9 h.", "r²SCAN single point with independent-particle optics (32 atoms, 72 k-points, 1 k-point for the optics, 142 empty bands, spin-polarised): 39 min on 32 vCPUs (Intel Xeon).", "Together these used 67 vCPU-hours."]}}